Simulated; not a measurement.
{"formula": "KHg(CN)2I", "space_group": "Cmcm", "property": "spin–orbit splittings at the band edges", "method": {"name": "r²SCAN with spin–orbit coupling", "program": "dft", "known_error": "In our tests on 11 semiconductors with no atom heavier than tellurium, r²SCAN's split-off energies were typically 5% under the measured ones (in Carrier and Wei, arXiv:cond-mat/0403409), while its gaps are usually too narrow, and its spin splittings have had only one test against measurement (Sakano et al., arXiv:1205.3005)."}, "notes": ["The bands, and so the gap, were made self-consistent with spin–orbit coupling, with no atom moved.", "The crystal has an inversion, which with time reversal keeps every level twofold, so no band's spins are split.", "Coordinates of k are in the reciprocal axes of the conventional cell.", "The remaining notes are on the crystal's structure and ground state.", "The gap in r²SCAN+rVV10 is typically 20 to 30% too narrow, by our tests.", "With spin–orbit coupling a gap in r²SCAN+rVV10 is usually too narrow, so it needn't be nearer the real one than the gap without."], "values": {"r²SCAN_gap_without_the_coupling_eV": 2.95, "r²SCAN_gap_with_the_coupling_eV": 2.68, "valence_top_at": "Γ", "conduction_bottom_at": "zone-boundary point k = (0.5, 0.5, 0)", "valence_spin_splitting_meV": 0, "valence_spin_splitting_coefficient_α_eV_Å": 0, "conduction_spin_splitting_meV": 0, "conduction_spin_splitting_coefficient_α_eV_Å": 0}, "structure": {"cell": {"a": 4.394, "b": 15.98, "c": 9.542}, "sites": [["K", "4c", 0, 0.2373, 0.25], ["Hg", "4a", 0, 0, 0], ["C", "8f", 0, 0.1231, 0.5563], ["N", "8f", 0, 0.1934, 0.5857], ["I", "4c", 0, 0.553, 0.25]], "relaxed_in": "r²SCAN+rVV10", "starting_structure": "a calculated one from the Materials Project"}, "ground_state": {"method": "r²SCAN+rVV10", "program": "dft", "energy_above_hull_meV_per_atom": 368, "magnetic_order": "none"}, "notes_on_the_results": {"notes": ["Without the coupling, neither edge is a threefold level that lies clear of the other bands, so no split-off energy is given."]}, "run_times": {"this_property": ["r²SCAN single point, 2 runs (14 atoms): 11 s (48 k-points) and 16 s (120 k-points) on 4 vCPUs (AMD EPYC).", "r²SCAN single point with band energies (14 atoms, 48 k-points, bands at 46 k-points): 9 s on 16 vCPUs (AMD EPYC).", "r²SCAN single point with band energies (14 atoms, 48 k-points, bands at 15 k-points): 14 s on 4 vCPUs (AMD EPYC).", "r²SCAN+SOC single point with band energies (14 atoms, 48 k-points, with a search for the band edges over many further k-points): 14 s on 16 vCPUs (AMD EPYC).", "Together these used 8.9 vCPU-minutes."]}}